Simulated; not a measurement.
{"property": "capture of carriers at a defect's level", "host": "wurtzite GaN", "formula": "GaN", "space_group": "P6_3mc", "defect": "Li on a site of Ga next to an interstitial Li", "symbol": "Li_Ga–Li_i", "level": "(0/-1)", "series": ["Capture at the levels of Li_Ga–Li_i in wurtzite GaN", "Capture at the (0/-1) level of Li_Ga in wurtzite GaN, alone and with a neighbouring defect", "Capture at the (0/-1) level of Li_i in wurtzite GaN, alone and with a neighbouring defect"], "method": "Every value is calculated by DFT, and not measured, in our plane-wave PAW DFT code. Each is under its method's name: the screened hybrid HSE06; DD-r²SCAN, which is r²SCAN with a share of 1/ε∞ = 0.184 of unscreened exact exchange; the middle-range hybrid HISS; or plain r²SCAN, whose gap is too narrow. The cell has 156 sites, on r²SCAN's lattice, with one mean-value k-point and smooth cutoffs centred on 480 eV (HSE06 and HISS) and 510 eV (DD-r²SCAN and r²SCAN). Each charge's start came from a search of many sites, shapes and spins in r²SCAN and HSE06, on an earlier build. HSE06 relaxed those starts. To find two states that a downhill path joins, one charge's structure is then given the other charge and relaxed. Each method relaxed both states at those spins, and followed each along the line through the minima, with closed shells kept unpolarised. Lower electronic states were searched for at both minima's structures, and not at the other points. The points take a looser SCF tolerance than the default, which moved a test's energy by under 0.2 meV. Where the carrier leaves its orbital on the defect, the difference of the two curves is extended as a straight line. Levels have Kumagai and Oba's correction (Phys. Rev. B 89, 195205), and count from that method's own band edges. The ions beyond the cell are added, as a second vibration that a point charge displaces, to the relaxation energies, Huang–Rhys factors, light, barriers and cross-sections. Cross-sections follow Alkauskas, Yan and Van de Walle (Phys. Rev. B 90, 075202), on each method's anharmonic curves. All take HSE06's electron–phonon coupling with the bands within 26 meV of the edge, uncorrected for the cell's charge, and a point charge's Sommerfeld factor at HSE06's harmonic mean mass. That analysis is by our own code. There is no spin–orbit coupling, dispersion term, vibrational entropy or narrowing of the gap by vibrations.", "lab_check": {"result": "This kind missed most of the marks that were set before it was compared with measurements. Only its levels passed. The figures are HSE06's, mostly for Si, Ge and GaN, and no gate oxide or silicon nitride was checked.", "levels": "Passed in HSE06 and DD-r²SCAN, and missed in the other two. 55 of 57 were found, and missed by 0.13 eV on average (10% of the gap), and by up to 0.67. DD-r²SCAN's missed by 0.13, HISS's by 0.18 and r²SCAN's by 0.28. Differences within a host missed by 0.14 eV, which is 90% of their mean size, though those over 0.2 eV had the right sign in 93% of pairs. The only three in oxides (Ga₂O₃ and ZnO) were all about 0.4 eV too shallow (34 to 71% of their depth). HSE06's gaps of GaN and AlN are 8% too narrow, and the other hybrids' 5 to 16% too wide. Oxides' gaps may be further off.", "relaxation_energies": "Missed. 20 were too large by 0.17 eV on average (53% of the measured mean), as an offset and not a factor, and the other hybrids' were larger still. In GaN about 0.07 eV of that comes from how the measured ones are defined. Changes within a host were good to 28%, and those over 0.1 eV had the right sign in 96% of pairs. Ten phonon energies were 37% too low, largely as they leave out the ions beyond the cell.", "light": "Missed. All 16 energies were too low, by 0.45 eV on average (17%; DD-r²SCAN's missed by 12% and HISS's by 11%) and by up to 1.3 in ZnO, though changes over 0.2 eV within a host all had the right sign. Ten widths in GaN were within 11% on average, but their order was unreliable.", "cross_sections": "Missed badly. 30 of 44 got a value. The 16 that release under three times their relaxation energy were off by a median factor of 10, and by up to 10⁵. The other 14 were off by a median factor of about 6,000, and by up to 10¹⁰ or more, nearly all too low, as were all 7 at attractive centres.", "barriers": "Missed. The cross-sections' own had a value for only 11, which missed by 0.02 eV on average, or as much as their size. Of the 16 classical barriers on the curves, 8 were under 0.1 eV, and the rest were 0.12 to 2.3 eV. So a high barrier or a small cross-section here doesn't show that the real capture is slow."}, "known_error": "A random sample, of 69 levels of 25 defects, was repeated in HSE06 in a cell about twice as large, at one k-point. In gaps over 2 eV the levels moved by 0.3% of the gap on average, the relaxation energies by 1.5% of their mean and the barriers by 5% of theirs. In narrower gaps those were 1.3%, 7% and 27%, the last mostly in a few cases. Cross-sections typically moved under twofold, but at worst by over 10⁵ (in Ge). By the later, fuller set of those repeats, about one in nine distances between the minima, and one in seven Huang–Rhys factors, moved by 10% or more. Searching 26 crossings in all coordinates changed their barriers by about 20% of their mean, and lowered 5 by over 0.1 eV. In a small cell, VASP's HSE06 repeated 172 sums of the two relaxation energies to 0.3% of their mean in the wider gaps, and to 0.5% in the narrower. In one more it ended in another electronic state, and was 55% higher. A barrier that rests on an extended curve is rough. Searching 61 defects again, with three times the random moves, found a lower state at 7 of their 183 stable charges (4%).", "definitions": "Q is the mass-weighted distance along the straight line from the higher charge's minimum (x = 0) to the lower's (x = 1). A charge's relaxation energy is its energy at the other's structure above its own minimum. Its phonon energy is from the cell's curvature along Q about that minimum, and its Huang–Rhys factor counts the phonons in its relaxation. A barrier on the curves is the least classical energy at which the two states meet, with the carrier at its band's edge. Tunnelling or a crossing off the line can make a real activation energy far lower, and a repulsive centre's field adds to it. Marcus's is (released − λ)²/4λ, for the mean relaxation energy λ, where the two are within twofold. A capture is inverted if it releases more than the final charge's relaxation energy. Light's energies are vertical ones, between the level and that band's edge. They're given where they lie in the gap and both charges keep the carrier on the defect, and don't show that it glows. A width is at half height, for a Gaussian. It takes one vibration along the line for all those in the cell, and so is narrower than they would give wherever soft and stiff ones both take part. A cross-section is for direct capture by many phonons alone, into one final structure, and is the coefficient over √(3kT/m), with the density-of-states mass. It leaves out capture through excited or hydrogen-like states, other vibrations, Auger capture and light, so a real one can be far larger. The carrier is taken to be in its band, though many oxides trap holes by themselves. A host's atom between the sites, with an empty site beside it, has sometimes just swung aside by about 1 Å, with its bonds whole. A small v is a vacancy.", "notes_with_values_in_HSE06_unless_they_name_another_method": ["Some of these results are doubtful; see the notes after them."], "band_gap_eV": {"HSE06": 3.21, "DD-r²SCAN": 3.69, "HISS": 4.06, "r²SCAN": 2.36}, "level_above_valence_band_eV": {"HSE06": 0.59, "DD-r²SCAN": 0.88, "HISS": 0.99, "r²SCAN": 0.21}, "distance_between_the_minima_u½Å": {"HSE06": 2.8, "DD-r²SCAN": 2.84, "HISS": 2.87, "r²SCAN": 2.38}, "longest_move_of_an_atom_Å": {"HSE06": 0.68, "DD-r²SCAN": 0.68, "HISS": 0.66, "r²SCAN": 0.66}, "part_of_each_relaxation_energy_from_ions_beyond_the_cell_eV": 0.14, "states": [{"charge": 0, "net_spin_μB": 1, "structure_in_HSE06": "One Li lies 0.90 Å from a 4-fold site of Ga, with 4 N at 1.85 to 2.29 Å, 1 Li at 2.03 Å and 3 Ga at 2.47 to 2.58 Å. One Li lies between the sites, with 3 N at 1.97 to 2.05 Å, 1 Li at 2.03 Å and 4 Ga at 2.43 to 2.63 Å. Those two atoms are 2.03 Å apart.", "relaxation_is_a_rough_one_from_an_extended_curve_in": "HSE06, DD-r²SCAN and r²SCAN", "relaxation_energy_eV": {"HSE06": 0.6, "DD-r²SCAN": 0.72, "HISS": 0.75, "r²SCAN": 0.24}, "phonon_energy_meV": {"HSE06": 30, "DD-r²SCAN": 32, "HISS": 34, "r²SCAN": 20}, "Huang_Rhys_factor": {"HSE06": 17.0, "DD-r²SCAN": 20.0, "HISS": 20.0, "r²SCAN": 6.5}}, {"charge": -1, "net_spin_μB": 0, "structure_in_HSE06": "One Li lies 0.35 Å from a 4-fold site of Ga, with 4 N at 1.84 to 2.26 Å and 1 Li at 1.91 Å. One Li lies between the sites, with 5 N at 1.89 to 2.40 Å, 1 Li at 1.91 Å and 4 Ga at 2.33 to 2.54 Å. Those two atoms are 1.91 Å apart.", "relaxation_energy_eV": {"HSE06": 0.74, "DD-r²SCAN": 0.78, "HISS": 0.84, "r²SCAN": 0.38}, "phonon_energy_meV": {"HSE06": 32, "DD-r²SCAN": 32, "HISS": 31, "r²SCAN": 29}, "Huang_Rhys_factor": {"HSE06": 20.0, "DD-r²SCAN": 21.0, "HISS": 24.0, "r²SCAN": 9.5}}], "electron_capture": {"reaction": "Li_Ga–Li_i(0) + e⁻ → Li_Ga–Li_i(-1)", "centre": "neutral", "energy_released_eV": {"HSE06": 2.63, "DD-r²SCAN": 2.81, "HISS": 3.07, "r²SCAN": 2.15}, "barrier_on_the_curves_eV": {"HSE06": "over 2.5", "DD-r²SCAN": "over 2.5", "HISS": "over 2.5", "r²SCAN": "over 2.5"}, "Marcus's_barrier_eV": {"HSE06": 1.43, "DD-r²SCAN": 1.42, "HISS": 1.63, "r²SCAN": "over 2.5"}, "emitted_light_eV": {"HSE06": 1.89, "DD-r²SCAN": 2.04, "HISS": 2.24, "r²SCAN": 1.78}, "its_width_at_0_K_eV": {"HSE06": 0.37, "DD-r²SCAN": 0.37, "HISS": 0.39, "r²SCAN": 0.3}, "absorbed_light_that_frees_the_carrier_eV": {"HISS": 3.82}, "doubts_on_the_cross_section": "In HSE06 the capture releases over three times its relaxation energy, where one vibration gives far too little, and other routes usually take over.", "direct_multiphonon_cross_section_at_300_K_cm²": {"HSE06": "under 1e-24", "DD-r²SCAN": "under 1e-24", "HISS": "under 1e-24", "r²SCAN": "under 1e-24"}, "in_HSE06": {"coupling_eV_per_u½Å": 0.0059, "coupling_taken_at": "Li_Ga–Li_i(0)", "Sommerfeld_factor_at_300_K": 1.0}}, "hole_capture": {"reaction": "Li_Ga–Li_i(-1) + h⁺ → Li_Ga–Li_i(0)", "centre": "attractive", "energy_released_eV": {"HSE06": 0.59, "DD-r²SCAN": 0.88, "HISS": 0.99, "r²SCAN": 0.21}, "barrier_rests_on_an_extended_curve_in": "HSE06, DD-r²SCAN, HISS and r²SCAN", "barrier_on_the_curves_eV": {"HSE06": 0.0, "DD-r²SCAN": 0.01, "HISS": 0.0, "r²SCAN": 0.0}, "Marcus's_barrier_eV": {"HSE06": 0.0, "DD-r²SCAN": 0.01, "HISS": 0.01, "r²SCAN": 0.01}, "emitted_light_eV": {"HISS": 0.24}, "absorbed_light_that_frees_the_carrier_eV": {"HSE06": 1.32, "DD-r²SCAN": 1.65, "HISS": 1.82, "r²SCAN": 0.59}, "doubts_on_the_cross_section": "A value over 3.2e-14 cm² passes what s-wave scattering allows at 300 K, so it only shows that the capture is very fast.", "direct_multiphonon_cross_section_at_300_K_cm²": {"HSE06": 1.5e-13, "DD-r²SCAN": 1e-13, "HISS": 1.2e-13, "r²SCAN": 1.4e-13}, "its_range_among_the_hybrids_in_decades": 0.2, "in_HSE06": {"coupling_eV_per_u½Å": 0.02, "coupling_taken_at": "Li_Ga–Li_i(0)", "Sommerfeld_factor_at_300_K": 12.0, "coefficient_at_300_K_cm³_per_s": 1.5e-06, "cross_section_cm²": {"150 K": 3.4e-13, "450 K": 9.1e-14}, "its_activation_energy_near_300_K_eV": -0.03}}, "agreement_between_methods": {"the_level_lies": {"in the gap's lower half": "HSE06, DD-r²SCAN, HISS and r²SCAN"}, "the_lower_barrier_on_the_curves_is": {"the hole's": "HSE06, DD-r²SCAN, HISS and r²SCAN"}, "the_electron's_capture_is": {"inverted": "HSE06, DD-r²SCAN, HISS and r²SCAN"}, "the_hole's_capture_is": {"not inverted": "HSE06 and r²SCAN", "inverted": "DD-r²SCAN and HISS"}, "range_of_λ_among_the_hybrids_as_percent_of_its_mean": 17}, "atoms_in_HSE06": {"orbital_that_takes_the_carrier": "By Löwdin's projections at x = 0.5 and one k-point, which can make like atoms differ, it has 54% on N2 (mostly p), 8% on N1 (mostly p), 5% on N7 (mostly p) and 5% on N8 (mostly p), and 8% on the half of the atoms that is furthest from the defect.", "bonds_and_near_distances_that_change_most_Å_from_0_to_-1": ["N2–Li1 3.119 → 2.258", "N5–Li1 2.289 → 3.008", "Ga4–Li1 2.577 → 3.044", "Ga5–Li1 2.578 → 3.044", "Ga3–Li1 2.471 → 2.856", "N6–Li2 2.571 → 2.401"], "columns": "atom | place at x = 0, in Å from the defect's middle | move to x = 1, in Å | moments at x = 0 and 1, in μB | Bader charges likewise", "nearest_atoms": ["Li1 | -0.58 0.33 -0.77 | -0.10 0.06 0.67 | 0.01 0.00 | 0.85 0.86", "Li2 | 0.58 -0.33 0.77 | 0.19 -0.11 0.07 | 0.02 0.00 | 0.86 0.86", "N1 | -2.17 1.25 -0.58 | -0.04 0.02 -0.01 | 0.03 0.00 | -1.75 -1.77", "N2 | -0.43 0.25 2.35 | 0.01 -0.01 -0.21 | 0.67 0.00 | -1.34 -1.78", "N3 | 1.21 1.15 -0.50 | 0.01 0.00 0.01 | 0.01 0.00 | -1.78 -1.76", "N4 | -0.39 -1.62 -0.50 | 0.00 -0.01 0.01 | 0.01 0.00 | -1.78 -1.76", "N5 | -0.45 0.26 -3.05 | 0.00 0.00 -0.05 | 0.00 0.00 | -1.71 -1.69", "Ga1 | 2.82 0.28 0.06 | 0.01 0.02 -0.01 | 0.00 0.00 | 1.65 1.64", "Ga2 | 1.16 -2.59 0.06 | -0.01 -0.02 -0.01 | 0.00 0.00 | 1.65 1.64", "Ga3 | -2.11 1.22 -2.49 | 0.04 -0.03 0.03 | 0.00 0.00 | 1.66 1.68", "N6 | 2.73 0.25 2.05 | -0.01 0.00 0.00 | 0.00 0.00 | -1.71 -1.72", "Ga4 | -0.43 -1.61 -2.44 | 0.00 0.04 0.03 | 0.00 0.00 | 1.67 1.68", "Ga5 | 1.18 1.18 -2.45 | -0.04 -0.02 0.03 | 0.00 0.00 | 1.67 1.68", "N7 | 1.16 1.18 4.69 | 0.00 0.00 0.00 | 0.05 0.00 | -1.67 -1.69", "N8 | -0.45 -1.59 4.69 | 0.00 -0.01 0.00 | 0.05 0.00 | -1.67 -1.69"]}, "curves_in_HSE06": {"columns": "x | Q in u½Å | the cell's energy in eV above its own minimum, of Li_Ga–Li_i(0) | of Li_Ga–Li_i(-1). Brackets mark a point that the curve leaves out, as one charge's electrons are changing their state there or before it, and a dash one that wasn't obtained.", "points": ["-1.15 | -3.21 | 2.705 | 4.428", "-0.94 | -2.63 | 1.481 | 3.022", "-0.70 | -1.94 | 0.662 | 1.977", "-0.44 | -1.23 | 0.219 | 1.281", "0.00 | 0.00 | 0.000 | 0.592", "0.17 | 0.47 | 0.021 | 0.424", "0.33 | 0.93 | 0.076 | 0.286", "0.50 | 1.40 | 0.152 | 0.173", "0.67 | 1.86 | 0.234 | 0.085", "0.83 | 2.33 | (0.302) | 0.024", "1.00 | 2.80 | (0.335) | 0.000", "1.42 | 3.96 | (0.552) | 0.244", "1.62 | 4.53 | (0.940) | 0.668", "1.82 | 5.09 | (1.712) | 1.487", "1.99 | 5.56 | – | 2.700"]}, "host_crystal": {"primitive_cell_Å": ["3.1839 0.0000 0.0000", "-1.5920 2.7574 0.0000", "0.0000 0.0000 5.1846"], "supercell_matrix": [[3, -1, 1], [-2, -3, 2], [1, -2, -2]], "nearest_image_Å": 12.6, "means_over_directions_in_r²SCAN": {"optical_permittivity": 5.43, "static_permittivity": 9.95, "mean_longitudinal_optical_phonon_meV": 91}, "masses_of_one_band_and_valley_in_HSE06": {"electron": {"density_of_states": 0.2, "harmonic_mean": 0.2}, "hole": {"density_of_states": 1.4, "harmonic_mean": 0.51}}}, "notes_on_the_results": {"notes_with_values_in_HSE06_unless_they_name_another_method": ["In HSE06, DD-r²SCAN, HISS and r²SCAN an atom moves by over 0.6 Å, so one straight vibration describes the change only roughly.", "In HISS the carrier changes its orbital on the defect between the minima. The curves keep to one orbital, so barriers beyond that change are less sure."]}, "run_times": ["HSE06 relaxation and search for lower electronic states in our DFT code, 3 runs (157 atoms): 20 to 32 s each on one H100.", "HSE06 in our DFT code: both charges' relaxations, the points of both curves, and the searches for lower electronic states (157 atoms): 186 s on one H100.", "HSE06 relaxation of the perfect supercell, and band edges in the primitive cell, in our DFT code (156 atoms): 19 s on one H200.", "HSE06 electron–phonon couplings with the band edges in our DFT code (157 atoms): 119 s on one H100.", "DD-r²SCAN in our DFT code: both charges' relaxations, the points of both curves, and the searches for lower electronic states (157 atoms): 228 s on one H100.", "DD-r²SCAN relaxation of the perfect supercell, and band edges in the primitive cell, in our DFT code (156 atoms): 17 s on one H200.", "HISS in our DFT code: both charges' relaxations, the points of both curves, and the searches for lower electronic states (157 atoms): 245 s on one H100.", "HISS relaxation of the perfect supercell, and band edges in the primitive cell, in our DFT code (156 atoms): 28 s on one H200.", "r²SCAN in our DFT code: both charges' relaxations, the points of both curves, and the searches for lower electronic states (157 atoms): 984 s on 32 vCPUs (Intel Xeon 6975P-C).", "r²SCAN relaxation of the perfect supercell, and band edges in the primitive cell, in our DFT code (156 atoms): 12 s on one H200."]}